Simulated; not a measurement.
{"formula": "NaCl3", "space_group": "Pnma", "property": "Bader charges", "method": {"name": "r²SCAN, with Bader's analysis of the density", "program": "our DFT code", "known_error": "In our tests on over 100 crystals, our DFT code's and VASP's mean charges of an element differed by 0.01 e in the median, and by about 0.3 e at most, in perchlorates, where our DFT code's match a calculation with all the electrons."}, "notes": ["Sites are numbered by element in the order of the structure's list, and are given only where an element's atoms differ by 0.05 e or more.", "A Bader charge is not an oxidation state: in a salt it's usually smaller, and in an alloy it also counts how the atoms share the space.", "Our own script averages the atoms' charges, and gives any maximum of the density on a bond between two like atoms of a non-metal or metalloid to those atoms.", "The remaining notes are on the crystal's structure and ground state.", "DFT overbinds the Cl₃⁻ ion. In our test of the free ion, Cl⁻ and Cl₂ bind by 1.07 eV in CCSD(T), but by 1.50 in r²SCAN and 1.29 in HSE06. So a crystal that holds it can seem more stable than it is, by about that difference for each ion. In our tests on three salts of Br₃⁻ and I₃⁻, which are measured from the solid halogens, r²SCAN and HSE06 differed by under 0.1 eV, against 0.6 to 0.7 for those of F₃⁻.", "The gap of a halide in r²SCAN is typically 25 to 35% too narrow, by our tests."], "caution": "The crystal's structure or ground state is in some doubt; see the notes after the results.", "structure": {"cell": {"a": 8.424, "b": 5.596, "c": 8.096}, "sites": [["Na", "4c", 0.1832, 0.25, 0.0594], ["Cl", "4c", 0.1219, 0.25, 0.552], ["Cl", "4c", 0.3592, 0.25, 0.363], ["Cl", "4c", 0.417, 0.25, 0.7919]], "relaxed_in": "r²SCAN", "starting_structure": "a calculated one from the Open Quantum Materials Database"}, "values": {"mean_charges_e": {"Na": 0.91, "Cl": -0.3}, "charges_of_unlike_sites_e": {"Cl1": -0.04, "Cl2": -0.62, "Cl3": -0.25}, "mean_basin_volumes_Å3": {"Na": 10.6, "Cl": 28.3}}, "ground_state": {"method": "r²SCAN", "program": "our DFT code", "energy_above_hull_meV_per_atom": 72, "magnetic_order": "none"}, "notes_on_the_results": {"notes": ["The remaining notes are on the crystal's structure and ground state.", "Another structure of this formula, one from OQMD in space group R-3m, lies 13 meV per atom below the crystal."]}, "run_times": {"this_property": ["Our DFT code, r²SCAN single point with Bader charges (16 atoms, 120 k-points): 18 s on 4 vCPUs (AMD EPYC)."]}}